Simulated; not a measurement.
{"subject": "A step of wet etching: the Si–O bond of SiF₃–OSi(NH₂)₃, attacked in water by HF₂⁻, with 3 further water molecules", "context": "The cluster is a free molecule that stands for one site of silicon oxynitride, with no lattice to hold it. The etchant is met in buffered and dilute HF. Clusters and etchants are crossed systematically, so this needn't be a workable etch, and one step's rate isn't a film's etch rate.", "cluster_smiles": "N[Si](N)(N)[O:2][Si:1](F)(F)F", "etchant_smiles": "[F-:3].F", "numbered_atoms": "1 is the centre, 2 leaves it, and 3 or an atom like it attacks. Protons on N, O, S and halogens are free to move, so the names are of the starting forms.", "total_charge": -1, "method": {"search": "A learned potential (OrbMol-v2), with a correction for the solvent that we fitted to DFT, searched at random for the complexes, intermediates and saddles, with protons passing directly or by way of the other molecules. It kept only paths on which the named etchant breaks the named bond, though a water may bind the centre too, and which leave the cluster's other bonds whole. So an attack by another of the molecules, on another bond or on a capping group may be faster. Most of that search ran on a quicker network that we taught to copy the potential, which then refined the lowest. All structures are closed shells, so no path by way of radicals, or of the solid's own electrons and holes, was searched.", "structures_and_vibrations": "B3LYP-D4 in PySCF, in a C-PCM continuum of water with SMD's radii (but at least 2 Å for metals), then converged the lowest candidates, followed each saddle downhill to both its ends by relaxations in short steps, and gave the vibrations, by differences of its forces. Its basis is def2-SVP on H to F, and def2-TZVP on heavier atoms without the main groups' f functions, with diffuse functions on N, chalcogens and halogens. Every structure, vibration and energy here is from DFT or beyond. ", "energies": "Final energies are single points by PySCF, in the def2-TZVPD basis with density fitting, in SMD's continuum of water at 25 °C, with SMD18's radii for Br and I and at least 2 Å for each metal. Elements past Kr have def2's scalar-relativistic core potentials, and there is no other relativity, no spin–orbit coupling and no counterpoise correction. The second continuum is C-PCM, with 1.2 times the van der Waals radii (1.32 Å for H, and at least 2.4 Å for metals) and no surface tensions. The values in a vacuum are on the same structures. There most ions with two or more negative charges don't bind their last electrons, which only the basis holds in. CCSD(T) is a composite estimate of its basis limit in a vacuum, with ωB97M-V's solvation energy added: Hartree–Fock in quadruple zeta, MP2's correlation extrapolated from triple and quadruple zeta (both by PySCF), and Psi4's DLPNO-CCSD(T) less its local MP2 in triple zeta, with its normal cut-offs, but for a tight one on pairs and looser ones on triples. The bases are jun-cc-pV(n+d)Z for H, B to F and Al to Cl, cc-pwCVnZ for the d block, and aug-cc-pwCVnZ less its highest diffuse shell for the heavier p block, with core potentials from Cu on. The d block's outer cores and the heavier p block's d shells are correlated, and other cores are frozen. On 14 small reactions of ours, the local approximation was 0.014 eV (0.6% of their mean size) from canonical CCSD(T) on average, and at most 0.04 eV (3%), and bound every complex a little too weakly.", "charges_and_bond_orders": "Charges, Wiberg's bond orders (both in intrinsic atomic orbitals) and frontier levels are ωB97M-V's in SMD. Atoms are numbered by their lines in that point's own structure, and angles are in degrees.", "free_energies": "A free energy adds to each method's energy the zero-point and thermal terms of a rigid rotor and harmonic oscillator, with Grimme's free-rotor entropy for soft modes, at 1 mol/L. Each state is the lowest arrangement that was found for it, with no symmetry number or entropy of conformers, so values are for one bond. Changes of conformer and of hydrogen bonds, the moves of protons away from an intermediate's centre or within the reactants' and products' complexes, and a metal's uptake of water are all taken to be fast.", "barriers_and_rates": "The barrier is the largest rise in free energy along the path, from the separate reactants, their complex, or any intermediate that is reached before that rise's top. B3LYP-D4, with estimated thermal terms, judges which minima off the path are so reached. But where such a minimum seemed deep enough to raise the barrier, and its way in lay within about 30 kJ/mol of that top, ωB97M-V at 25 °C settles it for all methods. Every method's barrier is along the path that is lowest by ωB97M-V, which needn't be its own lowest. Rates are Eyring's, with no tunnelling or recrossing. The continuum is that of pure water at 25 °C at every temperature, which is a rough stand-in for a hot or concentrated bath, and its own entropy is counted in the energy. Bringing molecules together costs a gas's entropy here, so a barrier from the separate reactants probably grows too fast with temperature, by roughly 15 kJ/mol in 100 K, and these rates give no reliable activation energy."}, "known_errors": "These calculations missed their check against measurements, in every method. On 31 measured rates of molecules in water, ωB97M-V's barriers are 13 kJ/mol (17%) off on average, which is over a hundredfold in rate. It orders 49 of 53 clearly different pairs of molecules' rates rightly, but its differences are about as far off as the measured ones are large. Against 19 etch rates of Si, Ge and their compounds, each taken as one site's barrier, it's 27 kJ/mol (30%) off, and orders only 16 of 21 clear pairs rightly, so it doesn't predict selectivities. Its 22 activation energies are 30 kJ/mol (51%) too low on average. No molecule tested an oxidation, fluoride's attack on Si, or any bond of Si or Ge but Si–O, and nothing tested HfO₂, ZrO₂, a low-k film or any III–V compound but AlN. For Si–O bonds, ωB97M-V's barriers are 13 kJ/mol (19%) too high on average for four methylsiloxanes with H₃O⁺ and OH⁻, but 30 (30%) too low against six etch rates of silica. In our own tests, three new searches in place of the one, with an earlier and less thorough way of following them up, moved 102 barriers by 4 kJ/mol (6%) on average, 13 of them by over 10, and by at most 26. Converging and vibrating the structures again in a triple-zeta basis on every atom moved 21 smaller cases' barriers by 1.2 kJ/mol (1.4%) on average, and by at most 4. The forces leave out the grid's response. Adding it, on a finer grid, moved 34 structures' free energies by 0.3 kJ/mol on average (0.4% of a typical barrier), and by at most 3.", "separate_reactants": {"about": "The zero of every level is the cluster alone at 1 mol/L, and the etchant together with its waters at 1 mol/L, each in the continuum. The etchant's waters are arranged as in a further search, for forms with fewer hydrogen bonds, whose softer vibrations lower the free energy. ", "cluster": {"centre": "Si6", "centre's_charge": 2.14, "centre's_neighbours": [{"atoms": "Si6–O5", "group": "O(Si), which leaves", "length_ang": 1.574, "bond_order": 0.83, "charge": -1.02, "hydrogen_bonds_accepted": 0}, {"atoms": "Si6–F7", "group": "F", "length_ang": 1.587, "bond_order": 0.66, "charge": -0.57, "hydrogen_bonds_accepted": 0, "angle_from_the_leaving_atom": 111}, {"atoms": "Si6–F8", "group": "F", "length_ang": 1.589, "bond_order": 0.65, "charge": -0.57, "hydrogen_bonds_accepted": 0, "angle_from_the_leaving_atom": 113}, {"atoms": "Si6–F9", "group": "F", "length_ang": 1.588, "bond_order": 0.66, "charge": -0.57, "hydrogen_bonds_accepted": 0, "angle_from_the_leaving_atom": 113}], "highest_filled_eV": -9.486, "lowest_empty_eV": 0.623}, "etchant_with_its_waters": {"molecules": "HF₂⁻ + 3 H₂O", "highest_filled_eV": -11.33, "imaginary_modes_counted_as_real_per_cm": ["52i"]}}, "mechanism": "associative: the centre takes a new group, and the bond breaks afterwards", "lowest_path_found": [{"point": "the reactants' complex", "molecules": "Si₂H₆N₃OF₃ + HF₂⁻ + 3 H₂O", "free_energy_at_25_C_kJ_per_mol": {"ωB97M-V": 30.4, "PBE0-D3(BJ)": 27.3, "r²SCAN-D4": 19.4, "LC-ωPBE-D3(BJ)": 36.0, "ωB97M-V in C-PCM": 34.5}, "energy_without_thermal_terms_by_ωB97M-V_kJ_per_mol": -50.8, "centre": "Si6", "centre's_charge": 2.12, "centre's_neighbours": [{"atoms": "Si6–O5", "group": "O(Si), which leaves", "length_ang": 1.569, "bond_order": 0.82, "charge": -1.02, "hydrogen_bonds_accepted": 0}, {"atoms": "Si6–F7", "group": "F", "length_ang": 1.585, "bond_order": 0.66, "charge": -0.57, "hydrogen_bonds_accepted": 0, "angle_from_the_leaving_atom": 114}, {"atoms": "Si6–F8", "group": "F", "length_ang": 1.596, "bond_order": 0.64, "charge": -0.58, "hydrogen_bonds_accepted": 0, "angle_from_the_leaving_atom": 111}, {"atoms": "Si6–F9", "group": "F", "length_ang": 1.586, "bond_order": 0.66, "charge": -0.57, "hydrogen_bonds_accepted": 0, "angle_from_the_leaving_atom": 114}]}, {"point": "held point 1", "what": "No lower saddle was found for this part, in which Si6–O14 forms and H26 moves from O14 to F10. In its place this is the structure relaxed with Si6–O14 held apart, from which DFT falls to the bonded side when it's let go.", "force_left_on_that_bond_eV_per_ang": 0.02, "free_energy_at_25_C_kJ_per_mol": {"ωB97M-V": 39.7, "PBE0-D3(BJ)": 35.0, "r²SCAN-D4": 26.7, "LC-ωPBE-D3(BJ)": 38.4, "ωB97M-V in C-PCM": 50.3}, "energy_without_thermal_terms_by_ωB97M-V_kJ_per_mol": -44.7, "centre": "Si6", "centre's_charge": 2.13, "centre's_neighbours": [{"atoms": "Si6–O5", "group": "O(Si), which leaves", "length_ang": 1.569, "bond_order": 0.8, "charge": -1.01, "hydrogen_bonds_accepted": 0}, {"atoms": "Si6–F7", "group": "F", "length_ang": 1.586, "bond_order": 0.66, "charge": -0.57, "hydrogen_bonds_accepted": 0, "angle_from_the_leaving_atom": 112}, {"atoms": "Si6–F8", "group": "F", "length_ang": 1.582, "bond_order": 0.66, "charge": -0.56, "hydrogen_bonds_accepted": 0, "angle_from_the_leaving_atom": 114}, {"atoms": "Si6–F9", "group": "F", "length_ang": 1.59, "bond_order": 0.65, "charge": -0.57, "hydrogen_bonds_accepted": 0, "angle_from_the_leaving_atom": 111}, {"atoms": "Si6–O14", "group": "OH₂", "length_ang": 3.369, "bond_order": 0, "charge": -0.85, "hydrogen_bonds_accepted": 0, "angle_from_the_leaving_atom": 72}]}, {"point": "intermediate 1", "what": "an adduct", "molecules": "Si₂H₈N₃O₂F₃ + HF₂⁻ + 2 H₂O", "free_energy_at_25_C_kJ_per_mol": {"ωB97M-V": -18.4, "PBE0-D3(BJ)": -23.0, "r²SCAN-D4": -28.3, "LC-ωPBE-D3(BJ)": -20.9, "ωB97M-V in C-PCM": -19.4}, "energy_without_thermal_terms_by_ωB97M-V_kJ_per_mol": -108.2, "centre": "Si6", "centre's_charge": 2.0, "centre's_neighbours": [{"atoms": "Si6–O5", "group": "O(Si), which leaves", "length_ang": 1.656, "bond_order": 0.66, "charge": -1.02, "hydrogen_bonds_accepted": 0}, {"atoms": "Si6–F7", "group": "F", "length_ang": 1.703, "bond_order": 0.51, "charge": -0.65, "hydrogen_bonds_accepted": 0, "angle_from_the_leaving_atom": 91}, {"atoms": "Si6–F8", "group": "F", "length_ang": 1.722, "bond_order": 0.48, "charge": -0.62, "hydrogen_bonds_accepted": 1, "angle_from_the_leaving_atom": 92}, {"atoms": "Si6–F9", "group": "F", "length_ang": 1.642, "bond_order": 0.59, "charge": -0.6, "hydrogen_bonds_accepted": 0, "angle_from_the_leaving_atom": 118}, {"atoms": "Si6–O14", "group": "OH", "length_ang": 1.674, "bond_order": 0.7, "charge": -0.89, "hydrogen_bonds_accepted": 1, "angle_from_the_leaving_atom": 121}]}, {"point": "saddle 1", "what": "Between the two ends of its descents, Si6–F10 forms.", "unstable_mode_per_cm": "44i", "that_mode_mostly_changes": ["Si6–F10"], "free_energy_at_25_C_kJ_per_mol": {"ωB97M-V": 7.0, "PBE0-D3(BJ)": 11.9, "r²SCAN-D4": -0.2, "LC-ωPBE-D3(BJ)": 8.8, "ωB97M-V in C-PCM": 11.0}, "energy_without_thermal_terms_by_ωB97M-V_kJ_per_mol": -77.4, "centre": "Si6", "centre's_charge": 1.99, "centre's_neighbours": [{"atoms": "Si6–O5", "group": "O(Si), which leaves", "length_ang": 1.705, "bond_order": 0.6, "charge": -1.02, "hydrogen_bonds_accepted": 0}, {"atoms": "Si6–F7", "group": "F", "length_ang": 1.698, "bond_order": 0.53, "charge": -0.64, "hydrogen_bonds_accepted": 0, "angle_from_the_leaving_atom": 165}, {"atoms": "Si6–F8", "group": "F", "length_ang": 1.643, "bond_order": 0.57, "charge": -0.62, "hydrogen_bonds_accepted": 0, "angle_from_the_leaving_atom": 98}, {"atoms": "Si6–F9", "group": "F", "length_ang": 1.671, "bond_order": 0.55, "charge": -0.62, "hydrogen_bonds_accepted": 0, "angle_from_the_leaving_atom": 90}, {"atoms": "Si6–F10", "group": "F", "length_ang": 2.744, "bond_order": 0.07, "charge": -0.62, "hydrogen_bonds_accepted": 3, "angle_from_the_leaving_atom": 84}, {"atoms": "Si6–O13", "group": "OH", "length_ang": 1.706, "bond_order": 0.64, "charge": -0.88, "hydrogen_bonds_accepted": 1, "angle_from_the_leaving_atom": 89}], "other_imaginary_modes_counted_as_real_per_cm": ["54i"]}, {"point": "intermediate 2", "what": "an adduct", "molecules": "Si₂H₈N₃O₂F₄⁻ + HF + 2 H₂O", "free_energy_at_25_C_kJ_per_mol": {"ωB97M-V": -30.4, "PBE0-D3(BJ)": -21.0, "r²SCAN-D4": -37.5, "LC-ωPBE-D3(BJ)": -28.2, "ωB97M-V in C-PCM": -27.2}, "energy_without_thermal_terms_by_ωB97M-V_kJ_per_mol": -120.8, "centre": "Si6", "centre's_charge": 1.96, "centre's_neighbours": [{"atoms": "Si6–O5", "group": "O(Si), which leaves", "length_ang": 1.787, "bond_order": 0.5, "charge": -1.01, "hydrogen_bonds_accepted": 1}, {"atoms": "Si6–F7", "group": "F", "length_ang": 1.706, "bond_order": 0.51, "charge": -0.65, "hydrogen_bonds_accepted": 0, "angle_from_the_leaving_atom": 90}, {"atoms": "Si6–F8", "group": "F", "length_ang": 1.716, "bond_order": 0.48, "charge": -0.64, "hydrogen_bonds_accepted": 0, "angle_from_the_leaving_atom": 91}, {"atoms": "Si6–F9", "group": "F", "length_ang": 1.701, "bond_order": 0.5, "charge": -0.65, "hydrogen_bonds_accepted": 0, "angle_from_the_leaving_atom": 89}, {"atoms": "Si6–F10", "group": "F", "length_ang": 1.708, "bond_order": 0.51, "charge": -0.66, "hydrogen_bonds_accepted": 0, "angle_from_the_leaving_atom": 179}, {"atoms": "Si6–O14", "group": "OH", "length_ang": 1.808, "bond_order": 0.48, "charge": -0.81, "hydrogen_bonds_accepted": 1, "angle_from_the_leaving_atom": 91}]}, {"point": "saddle 2", "what": "Between the two ends of its descents, H23 moves from F11 to O12, H24 moves from O14 to O13 and H26 moves from O12 to O14.", "unstable_mode_per_cm": "567i", "that_mode_mostly_changes": ["O12–H26", "O14–H26"], "free_energy_at_25_C_kJ_per_mol": {"ωB97M-V": -1.7, "PBE0-D3(BJ)": -0.8, "r²SCAN-D4": -21.3, "LC-ωPBE-D3(BJ)": -3.9, "ωB97M-V in C-PCM": 3.5}, "energy_without_thermal_terms_by_ωB97M-V_kJ_per_mol": -93.1, "centre": "Si6", "centre's_charge": 1.95, "centre's_neighbours": [{"atoms": "Si6–O5", "group": "O(Si), which leaves", "length_ang": 1.743, "bond_order": 0.54, "charge": -1.03, "hydrogen_bonds_accepted": 0}, {"atoms": "Si6–F7", "group": "F", "length_ang": 1.708, "bond_order": 0.5, "charge": -0.66, "hydrogen_bonds_accepted": 0, "angle_from_the_leaving_atom": 92}, {"atoms": "Si6–F8", "group": "F", "length_ang": 1.72, "bond_order": 0.49, "charge": -0.65, "hydrogen_bonds_accepted": 0, "angle_from_the_leaving_atom": 92}, {"atoms": "Si6–F9", "group": "F", "length_ang": 1.766, "bond_order": 0.44, "charge": -0.62, "hydrogen_bonds_accepted": 1, "angle_from_the_leaving_atom": 90}, {"atoms": "Si6–F10", "group": "F", "length_ang": 1.713, "bond_order": 0.5, "charge": -0.66, "hydrogen_bonds_accepted": 0, "angle_from_the_leaving_atom": 177}, {"atoms": "Si6–O13", "group": "OH", "length_ang": 1.786, "bond_order": 0.52, "charge": -0.84, "hydrogen_bonds_accepted": 1, "angle_from_the_leaving_atom": 88}], "other_changing_bonds": [{"atoms": "F11–H23", "length_ang": 1.441, "bond_order": 0.2}, {"atoms": "O12–H23", "length_ang": 1.032, "bond_order": 0.65}, {"atoms": "O12–H26", "length_ang": 1.282, "bond_order": 0.36}, {"atoms": "O13–H24", "length_ang": 1.387, "bond_order": 0.28}, {"atoms": "O14–H24", "length_ang": 1.084, "bond_order": 0.56}, {"atoms": "O14–H26", "length_ang": 1.147, "bond_order": 0.48}]}, {"point": "intermediate 3", "what": "an adduct", "molecules": "Si₂H₉N₃O₂F₄ + F⁻ + 2 H₂O", "free_energy_at_25_C_kJ_per_mol": {"ωB97M-V": -33.8, "PBE0-D3(BJ)": -26.8, "r²SCAN-D4": -41.9, "LC-ωPBE-D3(BJ)": -30.7, "ωB97M-V in C-PCM": -31.7}, "energy_without_thermal_terms_by_ωB97M-V_kJ_per_mol": -133.0, "centre": "Si6", "centre's_charge": 1.97, "centre's_neighbours": [{"atoms": "Si6–O5", "group": "O(Si), which leaves", "length_ang": 1.719, "bond_order": 0.56, "charge": -1.03, "hydrogen_bonds_accepted": 0}, {"atoms": "Si6–F7", "group": "F", "length_ang": 1.699, "bond_order": 0.5, "charge": -0.65, "hydrogen_bonds_accepted": 0, "angle_from_the_leaving_atom": 92}, {"atoms": "Si6–F8", "group": "F", "length_ang": 1.723, "bond_order": 0.48, "charge": -0.62, "hydrogen_bonds_accepted": 1, "angle_from_the_leaving_atom": 90}, {"atoms": "Si6–F9", "group": "F", "length_ang": 1.704, "bond_order": 0.51, "charge": -0.65, "hydrogen_bonds_accepted": 0, "angle_from_the_leaving_atom": 173}, {"atoms": "Si6–F10", "group": "F", "length_ang": 1.687, "bond_order": 0.53, "charge": -0.65, "hydrogen_bonds_accepted": 0, "angle_from_the_leaving_atom": 95}, {"atoms": "Si6–O13", "group": "OH₂", "length_ang": 1.905, "bond_order": 0.39, "charge": -0.72, "hydrogen_bonds_accepted": 0, "angle_from_the_leaving_atom": 88}]}, {"point": "saddle 3", "what": "Between the two ends of its descents, Si6–O13 breaks.", "unstable_mode_per_cm": "86i", "that_mode_mostly_changes": ["Si6–O13"], "free_energy_at_25_C_kJ_per_mol": {"ωB97M-V": -12.0, "PBE0-D3(BJ)": -6.1, "r²SCAN-D4": -20.2, "LC-ωPBE-D3(BJ)": -6.9, "ωB97M-V in C-PCM": -9.1}, "energy_without_thermal_terms_by_ωB97M-V_kJ_per_mol": -105.2, "centre": "Si6", "centre's_charge": 2.03, "centre's_neighbours": [{"atoms": "Si6–O5", "group": "O(Si), which leaves", "length_ang": 1.669, "bond_order": 0.65, "charge": -1.02, "hydrogen_bonds_accepted": 0}, {"atoms": "Si6–F7", "group": "F", "length_ang": 1.687, "bond_order": 0.53, "charge": -0.63, "hydrogen_bonds_accepted": 0, "angle_from_the_leaving_atom": 91}, {"atoms": "Si6–F8", "group": "F", "length_ang": 1.7, "bond_order": 0.51, "charge": -0.61, "hydrogen_bonds_accepted": 1, "angle_from_the_leaving_atom": 89}, {"atoms": "Si6–F9", "group": "F", "length_ang": 1.654, "bond_order": 0.58, "charge": -0.61, "hydrogen_bonds_accepted": 0, "angle_from_the_leaving_atom": 148}, {"atoms": "Si6–F10", "group": "F", "length_ang": 1.636, "bond_order": 0.58, "charge": -0.61, "hydrogen_bonds_accepted": 0, "angle_from_the_leaving_atom": 108}, {"atoms": "Si6–O13", "group": "OH₂", "length_ang": 2.875, "bond_order": 0.07, "charge": -0.82, "hydrogen_bonds_accepted": 0, "angle_from_the_leaving_atom": 76}]}, {"point": "intermediate 4", "what": "an adduct", "molecules": "Si₂H₇N₃OF₄ + F⁻ + 3 H₂O", "free_energy_at_25_C_kJ_per_mol": {"ωB97M-V": -30.1, "PBE0-D3(BJ)": -30.2, "r²SCAN-D4": -40.0, "LC-ωPBE-D3(BJ)": -28.1, "ωB97M-V in C-PCM": -22.8}, "energy_without_thermal_terms_by_ωB97M-V_kJ_per_mol": -123.3, "centre": "Si6", "centre's_charge": 2.05, "centre's_neighbours": [{"atoms": "Si6–O5", "group": "O(Si), which leaves", "length_ang": 1.637, "bond_order": 0.69, "charge": -1.02, "hydrogen_bonds_accepted": 0}, {"atoms": "Si6–F7", "group": "F", "length_ang": 1.631, "bond_order": 0.61, "charge": -0.6, "hydrogen_bonds_accepted": 0, "angle_from_the_leaving_atom": 120}, {"atoms": "Si6–F8", "group": "F", "length_ang": 1.642, "bond_order": 0.58, "charge": -0.59, "hydrogen_bonds_accepted": 1, "angle_from_the_leaving_atom": 121}, {"atoms": "Si6–F9", "group": "F", "length_ang": 1.705, "bond_order": 0.51, "charge": -0.62, "hydrogen_bonds_accepted": 1, "angle_from_the_leaving_atom": 93}, {"atoms": "Si6–F10", "group": "F", "length_ang": 1.7, "bond_order": 0.51, "charge": -0.62, "hydrogen_bonds_accepted": 1, "angle_from_the_leaving_atom": 91}]}, {"point": "saddle 4", "what": "Between the two ends of its descents, Si6–F11 forms.", "unstable_mode_per_cm": "86i", "that_mode_mostly_changes": ["Si6–F11"], "free_energy_at_25_C_kJ_per_mol": {"ωB97M-V": -16.6, "PBE0-D3(BJ)": -8.5, "r²SCAN-D4": -24.1, "LC-ωPBE-D3(BJ)": -11.7, "ωB97M-V in C-PCM": -5.5}, "energy_without_thermal_terms_by_ωB97M-V_kJ_per_mol": -102.6, "centre": "Si6", "centre's_charge": 2.02, "centre's_neighbours": [{"atoms": "Si6–O5", "group": "O(Si), which leaves", "length_ang": 1.676, "bond_order": 0.64, "charge": -1.02, "hydrogen_bonds_accepted": 0}, {"atoms": "Si6–F7", "group": "F", "length_ang": 1.634, "bond_order": 0.58, "charge": -0.61, "hydrogen_bonds_accepted": 0, "angle_from_the_leaving_atom": 106}, {"atoms": "Si6–F8", "group": "F", "length_ang": 1.658, "bond_order": 0.57, "charge": -0.61, "hydrogen_bonds_accepted": 0, "angle_from_the_leaving_atom": 152}, {"atoms": "Si6–F9", "group": "F", "length_ang": 1.689, "bond_order": 0.53, "charge": -0.63, "hydrogen_bonds_accepted": 0, "angle_from_the_leaving_atom": 90}, {"atoms": "Si6–F10", "group": "F", "length_ang": 1.69, "bond_order": 0.52, "charge": -0.61, "hydrogen_bonds_accepted": 1, "angle_from_the_leaving_atom": 89}, {"atoms": "Si6–F11", "group": "F", "length_ang": 2.782, "bond_order": 0.08, "charge": -0.67, "hydrogen_bonds_accepted": 3, "angle_from_the_leaving_atom": 76}]}, {"point": "intermediate 5", "what": "an adduct", "molecules": "Si₂H₇N₃OF₅⁻ + 3 H₂O", "free_energy_at_25_C_kJ_per_mol": {"ωB97M-V": -64.7, "PBE0-D3(BJ)": -52.7, "r²SCAN-D4": -68.7, "LC-ωPBE-D3(BJ)": -57.3, "ωB97M-V in C-PCM": -61.0}, "energy_without_thermal_terms_by_ωB97M-V_kJ_per_mol": -162.4, "centre": "Si6", "centre's_charge": 1.98, "centre's_neighbours": [{"atoms": "Si6–O5", "group": "O(Si), which leaves", "length_ang": 1.778, "bond_order": 0.51, "charge": -1.01, "hydrogen_bonds_accepted": 1}, {"atoms": "Si6–F7", "group": "F", "length_ang": 1.728, "bond_order": 0.47, "charge": -0.64, "hydrogen_bonds_accepted": 1, "angle_from_the_leaving_atom": 90}, {"atoms": "Si6–F8", "group": "F", "length_ang": 1.732, "bond_order": 0.47, "charge": -0.62, "hydrogen_bonds_accepted": 1, "angle_from_the_leaving_atom": 90}, {"atoms": "Si6–F9", "group": "F", "length_ang": 1.699, "bond_order": 0.5, "charge": -0.66, "hydrogen_bonds_accepted": 0, "angle_from_the_leaving_atom": 90}, {"atoms": "Si6–F10", "group": "F", "length_ang": 1.708, "bond_order": 0.5, "charge": -0.65, "hydrogen_bonds_accepted": 0, "angle_from_the_leaving_atom": 91}, {"atoms": "Si6–F11", "group": "F", "length_ang": 1.706, "bond_order": 0.51, "charge": -0.66, "hydrogen_bonds_accepted": 0, "angle_from_the_leaving_atom": 179}]}, {"point": "saddle 5", "what": "Between the two ends of its descents, H21 moves from O14 to O5, H22 moves from O12 to O14, H24 moves from N4 to O13 and H26 moves from O13 to O12.", "unstable_mode_per_cm": "561i", "that_mode_mostly_changes": ["O14–H22", "O12–H22"], "free_energy_at_25_C_kJ_per_mol": {"ωB97M-V": -12.0, "PBE0-D3(BJ)": -8.5, "r²SCAN-D4": -29.1, "LC-ωPBE-D3(BJ)": -7.8, "ωB97M-V in C-PCM": -5.4}, "energy_without_thermal_terms_by_ωB97M-V_kJ_per_mol": -100.4, "centre": "Si6", "centre's_charge": 1.98, "centre's_neighbours": [{"atoms": "Si6–O5", "group": "O(Si), which leaves", "length_ang": 1.771, "bond_order": 0.51, "charge": -0.99, "hydrogen_bonds_accepted": 1}, {"atoms": "Si6–F7", "group": "F", "length_ang": 1.709, "bond_order": 0.51, "charge": -0.66, "hydrogen_bonds_accepted": 0, "angle_from_the_leaving_atom": 178}, {"atoms": "Si6–F8", "group": "F", "length_ang": 1.713, "bond_order": 0.49, "charge": -0.65, "hydrogen_bonds_accepted": 0, "angle_from_the_leaving_atom": 91}, {"atoms": "Si6–F9", "group": "F", "length_ang": 1.709, "bond_order": 0.49, "charge": -0.66, "hydrogen_bonds_accepted": 0, "angle_from_the_leaving_atom": 89}, {"atoms": "Si6–F10", "group": "F", "length_ang": 1.741, "bond_order": 0.46, "charge": -0.63, "hydrogen_bonds_accepted": 1, "angle_from_the_leaving_atom": 90}, {"atoms": "Si6–F11", "group": "F", "length_ang": 1.71, "bond_order": 0.5, "charge": -0.66, "hydrogen_bonds_accepted": 0, "angle_from_the_leaving_atom": 91}], "other_changing_bonds": [{"atoms": "O5–H21", "length_ang": 1.523, "bond_order": 0.17}, {"atoms": "O12–H22", "length_ang": 1.183, "bond_order": 0.45}, {"atoms": "O12–H26", "length_ang": 1.039, "bond_order": 0.63}, {"atoms": "O13–H26", "length_ang": 1.512, "bond_order": 0.21}, {"atoms": "O14–H21", "length_ang": 1.031, "bond_order": 0.65}, {"atoms": "O14–H22", "length_ang": 1.236, "bond_order": 0.4}]}, {"point": "intermediate 6", "what": "an adduct", "molecules": "Si₂H₇N₃OF₅⁻ + 3 H₂O", "free_energy_at_25_C_kJ_per_mol": {"ωB97M-V": -33.9, "PBE0-D3(BJ)": -23.7, "r²SCAN-D4": -39.6, "LC-ωPBE-D3(BJ)": -24.8, "ωB97M-V in C-PCM": -32.6}, "energy_without_thermal_terms_by_ωB97M-V_kJ_per_mol": -127.2, "centre": "Si6", "centre's_charge": 2.0, "centre's_neighbours": [{"atoms": "Si6–O5", "group": "OH(Si), which leaves", "length_ang": 1.893, "bond_order": 0.39, "charge": -0.84, "hydrogen_bonds_accepted": 0}, {"atoms": "Si6–F7", "group": "F", "length_ang": 1.681, "bond_order": 0.54, "charge": -0.64, "hydrogen_bonds_accepted": 0, "angle_from_the_leaving_atom": 179}, {"atoms": "Si6–F8", "group": "F", "length_ang": 1.692, "bond_order": 0.51, "charge": -0.64, "hydrogen_bonds_accepted": 0, "angle_from_the_leaving_atom": 87}, {"atoms": "Si6–F9", "group": "F", "length_ang": 1.686, "bond_order": 0.52, "charge": -0.65, "hydrogen_bonds_accepted": 0, "angle_from_the_leaving_atom": 87}, {"atoms": "Si6–F10", "group": "F", "length_ang": 1.713, "bond_order": 0.49, "charge": -0.62, "hydrogen_bonds_accepted": 1, "angle_from_the_leaving_atom": 88}, {"atoms": "Si6–F11", "group": "F", "length_ang": 1.695, "bond_order": 0.51, "charge": -0.64, "hydrogen_bonds_accepted": 0, "angle_from_the_leaving_atom": 89}]}, {"point": "saddle 6", "what": "Between the two ends of its descents, Si6–O5 breaks.", "unstable_mode_per_cm": "53i", "that_mode_mostly_changes": ["O5–Si6"], "free_energy_at_25_C_kJ_per_mol": {"ωB97M-V": -6.5, "PBE0-D3(BJ)": 0.0, "r²SCAN-D4": -12.9, "LC-ωPBE-D3(BJ)": 6.1, "ωB97M-V in C-PCM": 0.1}, "energy_without_thermal_terms_by_ωB97M-V_kJ_per_mol": -97.4, "centre": "Si6", "centre's_charge": 2.08, "centre's_neighbours": [{"atoms": "Si6–O5", "group": "OH(Si), which leaves", "length_ang": 3.023, "bond_order": 0.05, "charge": -0.91, "hydrogen_bonds_accepted": 0}, {"atoms": "Si6–F7", "group": "F", "length_ang": 1.68, "bond_order": 0.54, "charge": -0.61, "hydrogen_bonds_accepted": 1, "angle_from_the_leaving_atom": 81}, {"atoms": "Si6–F8", "group": "F", "length_ang": 1.623, "bond_order": 0.6, "charge": -0.6, "hydrogen_bonds_accepted": 0, "angle_from_the_leaving_atom": 176}, {"atoms": "Si6–F9", "group": "F", "length_ang": 1.639, "bond_order": 0.59, "charge": -0.61, "hydrogen_bonds_accepted": 0, "angle_from_the_leaving_atom": 71}, {"atoms": "Si6–F10", "group": "F", "length_ang": 1.643, "bond_order": 0.58, "charge": -0.6, "hydrogen_bonds_accepted": 0, "angle_from_the_leaving_atom": 75}, {"atoms": "Si6–F11", "group": "F", "length_ang": 1.682, "bond_order": 0.53, "charge": -0.61, "hydrogen_bonds_accepted": 1, "angle_from_the_leaving_atom": 89}]}, {"point": "the products' complex", "molecules": "SiHOF₅²⁻ + SiH₈N₃O⁺ + 2 H₂O", "free_energy_at_25_C_kJ_per_mol": {"ωB97M-V": -49.2, "PBE0-D3(BJ)": -40.6, "r²SCAN-D4": -56.7, "LC-ωPBE-D3(BJ)": -43.3, "ωB97M-V in C-PCM": -42.0}, "energy_without_thermal_terms_by_ωB97M-V_kJ_per_mol": -144.7, "centre": "Si6", "centre's_charge": 1.98, "centre's_neighbours": [{"atoms": "Si6–O5", "group": "OH(Si), which leaves", "length_ang": 3.857, "bond_order": 0, "charge": -0.93, "hydrogen_bonds_accepted": 1}, {"atoms": "Si6–F7", "group": "F", "length_ang": 1.703, "bond_order": 0.5, "charge": -0.66, "hydrogen_bonds_accepted": 0}, {"atoms": "Si6–F8", "group": "F", "length_ang": 1.736, "bond_order": 0.47, "charge": -0.62, "hydrogen_bonds_accepted": 1}, {"atoms": "Si6–F9", "group": "F", "length_ang": 1.72, "bond_order": 0.47, "charge": -0.63, "hydrogen_bonds_accepted": 1}, {"atoms": "Si6–F10", "group": "F", "length_ang": 1.729, "bond_order": 0.48, "charge": -0.63, "hydrogen_bonds_accepted": 1}, {"atoms": "Si6–F11", "group": "F", "length_ang": 1.701, "bond_order": 0.52, "charge": -0.65, "hydrogen_bonds_accepted": 0}, {"atoms": "Si6–O13", "group": "OH", "length_ang": 1.763, "bond_order": 0.54, "charge": -0.88, "hydrogen_bonds_accepted": 1}]}], "barrier": {"at_25_C_kJ_per_mol": {"ωB97M-V": 58.2, "PBE0-D3(BJ)": 52.6, "r²SCAN-D4": 55.8, "LC-ωPBE-D3(BJ)": 63.4, "ωB97M-V in C-PCM": 61.1}, "range_over_the_methods_kJ_per_mol": 10.8, "that_range_as_percent_of_ωB97M-V's_barrier": 19, "by_ωB97M-V_it_runs": "from intermediate 5 to saddle 6", "its_parts_by_ωB97M-V_kJ_per_mol": {"energy_in_a_vacuum": -24.5, "the_continuum": 89.5, "zero_point_energy": -4.9, "thermal_enthalpy": -0.6, "minus_T_times_entropy": -1.4}, "the_same_rise_by_the_structures'_B3LYP-D4_kJ_per_mol": 67.3}, "rates": [{"celsius": 25, "barrier_by_ωB97M-V_kJ_per_mol": 58.2, "log10_of_the_rate_per_second_with_1_mol_per_L_of_etchant": {"ωB97M-V": 2.6, "PBE0-D3(BJ)": 3.6, "r²SCAN-D4": 3.0, "LC-ωPBE-D3(BJ)": 1.7, "ωB97M-V in C-PCM": 2.1}}, {"celsius": 80, "barrier_by_ωB97M-V_kJ_per_mol": 58.3, "log10_of_the_rate_per_second_with_1_mol_per_L_of_etchant": {"ωB97M-V": 4.3, "PBE0-D3(BJ)": 5.1, "r²SCAN-D4": 4.6, "LC-ωPBE-D3(BJ)": 3.5, "ωB97M-V in C-PCM": 3.5}}], "another_path": {"mechanism": "associative: the centre takes a new group, and the bond breaks afterwards", "points": ["the reactants' complex", "held point 1", "intermediate 1", "saddle 1", "intermediate 2", {"point": "saddle 7", "what": "Between the two ends of its descents, H21 moves from F11 to O5.", "unstable_mode_per_cm": "165i", "that_mode_mostly_changes": ["F11–H21", "O5–H21"], "free_energy_at_25_C_kJ_per_mol": {"ωB97M-V": -14.3, "PBE0-D3(BJ)": -3.8, "r²SCAN-D4": -21.9, "LC-ωPBE-D3(BJ)": -10.7, "ωB97M-V in C-PCM": -7.6}, "energy_without_thermal_terms_by_ωB97M-V_kJ_per_mol": -103.7, "note": "By ωB97M-V, with the thermal terms, it lies under a neighbouring minimum, and so is no barrier from that side.", "centre": "Si6", "centre's_charge": 1.96, "centre's_neighbours": [{"atoms": "Si6–O5", "group": "OH(Si), which leaves", "length_ang": 1.921, "bond_order": 0.38, "charge": -0.91, "hydrogen_bonds_accepted": 0}, {"atoms": "Si6–F7", "group": "F", "length_ang": 1.696, "bond_order": 0.52, "charge": -0.65, "hydrogen_bonds_accepted": 0, "angle_from_the_leaving_atom": 85}, {"atoms": "Si6–F8", "group": "F", "length_ang": 1.709, "bond_order": 0.48, "charge": -0.62, "hydrogen_bonds_accepted": 1, "angle_from_the_leaving_atom": 88}, {"atoms": "Si6–F9", "group": "F", "length_ang": 1.707, "bond_order": 0.5, "charge": -0.65, "hydrogen_bonds_accepted": 0, "angle_from_the_leaving_atom": 88}, {"atoms": "Si6–F10", "group": "F", "length_ang": 1.697, "bond_order": 0.52, "charge": -0.65, "hydrogen_bonds_accepted": 0, "angle_from_the_leaving_atom": 176}, {"atoms": "Si6–O13", "group": "OH", "length_ang": 1.744, "bond_order": 0.58, "charge": -0.93, "hydrogen_bonds_accepted": 1, "angle_from_the_leaving_atom": 90}], "other_changing_bonds": [{"atoms": "O5–H21", "length_ang": 1.183, "bond_order": 0.43}, {"atoms": "F11–H21", "length_ang": 1.172, "bond_order": 0.38}]}, {"point": "intermediate 7", "what": "an adduct", "molecules": "Si₂H₉N₃O₂F₄ + F⁻ + 2 H₂O", "free_energy_at_25_C_kJ_per_mol": {"ωB97M-V": -10.1, "PBE0-D3(BJ)": -0.7, "r²SCAN-D4": -18.1, "LC-ωPBE-D3(BJ)": -6.0, "ωB97M-V in C-PCM": -3.6}, "energy_without_thermal_terms_by_ωB97M-V_kJ_per_mol": -103.8, "centre": "Si6", "centre's_charge": 1.97, "centre's_neighbours": [{"atoms": "Si6–O5", "group": "OH(Si), which leaves", "length_ang": 2.003, "bond_order": 0.33, "charge": -0.87, "hydrogen_bonds_accepted": 0}, {"atoms": "Si6–F7", "group": "F", "length_ang": 1.714, "bond_order": 0.49, "charge": -0.63, "hydrogen_bonds_accepted": 0, "angle_from_the_leaving_atom": 84}, {"atoms": "Si6–F8", "group": "F", "length_ang": 1.7, "bond_order": 0.5, "charge": -0.64, "hydrogen_bonds_accepted": 0, "angle_from_the_leaving_atom": 87}, {"atoms": "Si6–F9", "group": "F", "length_ang": 1.682, "bond_order": 0.52, "charge": -0.65, "hydrogen_bonds_accepted": 0, "angle_from_the_leaving_atom": 87}, {"atoms": "Si6–F10", "group": "F", "length_ang": 1.685, "bond_order": 0.53, "charge": -0.64, "hydrogen_bonds_accepted": 0, "angle_from_the_leaving_atom": 175}, {"atoms": "Si6–O13", "group": "OH", "length_ang": 1.725, "bond_order": 0.6, "charge": -0.91, "hydrogen_bonds_accepted": 1, "angle_from_the_leaving_atom": 89}]}, {"point": "saddle 8", "what": "Between the two ends of its descents, Si6–O5 breaks.", "unstable_mode_per_cm": "48i", "that_mode_mostly_changes": ["O5–Si6"], "free_energy_at_25_C_kJ_per_mol": {"ωB97M-V": -0.4, "PBE0-D3(BJ)": 7.6, "r²SCAN-D4": -8.1, "LC-ωPBE-D3(BJ)": 5.5, "ωB97M-V in C-PCM": 4.5}, "energy_without_thermal_terms_by_ωB97M-V_kJ_per_mol": -96.0, "centre": "Si6", "centre's_charge": 2.01, "centre's_neighbours": [{"atoms": "Si6–O5", "group": "OH(Si), which leaves", "length_ang": 2.478, "bond_order": 0.14, "charge": -0.9, "hydrogen_bonds_accepted": 0}, {"atoms": "Si6–F7", "group": "F", "length_ang": 1.674, "bond_order": 0.55, "charge": -0.62, "hydrogen_bonds_accepted": 0, "angle_from_the_leaving_atom": 78}, {"atoms": "Si6–F8", "group": "F", "length_ang": 1.699, "bond_order": 0.51, "charge": -0.62, "hydrogen_bonds_accepted": 1, "angle_from_the_leaving_atom": 82}, {"atoms": "Si6–F9", "group": "F", "length_ang": 1.667, "bond_order": 0.54, "charge": -0.63, "hydrogen_bonds_accepted": 0, "angle_from_the_leaving_atom": 83}, {"atoms": "Si6–F10", "group": "F", "length_ang": 1.649, "bond_order": 0.56, "charge": -0.62, "hydrogen_bonds_accepted": 0, "angle_from_the_leaving_atom": 175}, {"atoms": "Si6–O13", "group": "OH", "length_ang": 1.699, "bond_order": 0.65, "charge": -0.9, "hydrogen_bonds_accepted": 1, "angle_from_the_leaving_atom": 84}]}, "the products' complex"], "barrier_at_25_C_kJ_per_mol": {"ωB97M-V": 64.3, "PBE0-D3(BJ)": 60.3, "r²SCAN-D4": 60.6, "LC-ωPBE-D3(BJ)": 62.8, "ωB97M-V in C-PCM": 65.5}}, "a_third_path": {"mechanism": "associative: the centre takes a new group, and the bond breaks afterwards", "points": ["the reactants' complex", {"point": "held point 2", "what": "No lower saddle was found for this part, in which Si6–F10 forms. In its place this is the structure relaxed with Si6–F10 held apart, from which DFT falls to the bonded side when it's let go.", "force_left_on_that_bond_eV_per_ang": 0.06, "free_energy_at_25_C_kJ_per_mol": {"ωB97M-V": 40.4, "PBE0-D3(BJ)": 37.0, "r²SCAN-D4": 31.1, "LC-ωPBE-D3(BJ)": 41.7, "ωB97M-V in C-PCM": 44.8}, "energy_without_thermal_terms_by_ωB97M-V_kJ_per_mol": -41.1, "centre": "Si6", "centre's_charge": 2.12, "centre's_neighbours": [{"atoms": "Si6–O5", "group": "O(Si), which leaves", "length_ang": 1.566, "bond_order": 0.81, "charge": -1.01, "hydrogen_bonds_accepted": 0}, {"atoms": "Si6–F7", "group": "F", "length_ang": 1.592, "bond_order": 0.65, "charge": -0.57, "hydrogen_bonds_accepted": 0, "angle_from_the_leaving_atom": 111}, {"atoms": "Si6–F8", "group": "F", "length_ang": 1.584, "bond_order": 0.66, "charge": -0.57, "hydrogen_bonds_accepted": 0, "angle_from_the_leaving_atom": 114}, {"atoms": "Si6–F9", "group": "F", "length_ang": 1.587, "bond_order": 0.66, "charge": -0.57, "hydrogen_bonds_accepted": 0, "angle_from_the_leaving_atom": 113}, {"atoms": "Si6–F10", "group": "F", "length_ang": 3.278, "bond_order": 0, "charge": -0.64, "hydrogen_bonds_accepted": 3, "angle_from_the_leaving_atom": 73}]}, "intermediate 4", "saddle 3", "intermediate 3", "saddle 2", "intermediate 2", "saddle 7", "intermediate 7", "saddle 8", "the products' complex"], "barrier_at_25_C_kJ_per_mol": {"ωB97M-V": 64.3, "PBE0-D3(BJ)": 60.3, "r²SCAN-D4": 60.6, "LC-ωPBE-D3(BJ)": 62.8, "ωB97M-V in C-PCM": 65.5}}, "other_minima": [{"point": "intermediate 8", "what": "an adduct", "molecules": "Si₂H₉N₃O₂F₃⁺ + 2 F⁻ + 2 H₂O", "free_energy_at_25_C_kJ_per_mol": {"ωB97M-V": 4.5, "PBE0-D3(BJ)": -1.2, "r²SCAN-D4": -11.2, "LC-ωPBE-D3(BJ)": 0.0, "ωB97M-V in C-PCM": 6.4}, "energy_without_thermal_terms_by_ωB97M-V_kJ_per_mol": -88.7, "centre": "Si6", "centre's_charge": 2.04, "centre's_neighbours": [{"atoms": "Si6–O5", "group": "O(Si), which leaves", "length_ang": 1.637, "bond_order": 0.68, "charge": -1.02, "hydrogen_bonds_accepted": 0}, {"atoms": "Si6–F7", "group": "F", "length_ang": 1.679, "bond_order": 0.55, "charge": -0.63, "hydrogen_bonds_accepted": 0, "angle_from_the_leaving_atom": 95}, {"atoms": "Si6–F8", "group": "F", "length_ang": 1.636, "bond_order": 0.59, "charge": -0.6, "hydrogen_bonds_accepted": 0, "angle_from_the_leaving_atom": 117}, {"atoms": "Si6–F9", "group": "F", "length_ang": 1.634, "bond_order": 0.6, "charge": -0.6, "hydrogen_bonds_accepted": 0, "angle_from_the_leaving_atom": 117}, {"atoms": "Si6–O14", "group": "OH₂", "length_ang": 1.809, "bond_order": 0.48, "charge": -0.76, "hydrogen_bonds_accepted": 0, "angle_from_the_leaving_atom": 94}]}], "ways_into_side_wells": [{"from": "the reactants' complex", "to": "intermediate 8", "point": "held point 3", "what": "No lower saddle was found for this part, in which Si6–O14 forms. In its place this is the structure relaxed with Si6–O14 held apart, from which DFT falls to the bonded side when it's let go.", "force_left_on_that_bond_eV_per_ang": 0.02, "free_energy_at_25_C_kJ_per_mol": {"ωB97M-V": 43.9, "PBE0-D3(BJ)": 38.5, "r²SCAN-D4": 30.4, "LC-ωPBE-D3(BJ)": 43.0, "ωB97M-V in C-PCM": 53.6}, "energy_without_thermal_terms_by_ωB97M-V_kJ_per_mol": -44.6, "centre": "Si6", "centre's_charge": 2.13, "centre's_neighbours": [{"atoms": "Si6–O5", "group": "O(Si), which leaves", "length_ang": 1.57, "bond_order": 0.79, "charge": -1.01, "hydrogen_bonds_accepted": 0}, {"atoms": "Si6–F7", "group": "F", "length_ang": 1.583, "bond_order": 0.66, "charge": -0.56, "hydrogen_bonds_accepted": 0, "angle_from_the_leaving_atom": 113}, {"atoms": "Si6–F8", "group": "F", "length_ang": 1.589, "bond_order": 0.66, "charge": -0.57, "hydrogen_bonds_accepted": 0, "angle_from_the_leaving_atom": 111}, {"atoms": "Si6–F9", "group": "F", "length_ang": 1.584, "bond_order": 0.66, "charge": -0.56, "hydrogen_bonds_accepted": 0, "angle_from_the_leaving_atom": 113}, {"atoms": "Si6–O14", "group": "OH₂", "length_ang": 3.369, "bond_order": 0.03, "charge": -0.88, "hydrogen_bonds_accepted": 0, "angle_from_the_leaving_atom": 76}]}, {"from": "intermediate 3", "to": "intermediate 1", "point": "held point 4", "what": "No clearly lower saddle was found for this part, in which Si6–F10 breaks, while H21 moves from O13 to F11. So B3LYP-D4 held that bond at a series of lengths, and relaxed each structure from its neighbour, starting from an arrangement that the learned potential had searched for. This is that scan's highest point.", "scan's_lengths_ang": [1.7, 1.8, 1.94, 2.11, 2.28, 2.45, 2.62, 2.78, 2.94, 3.1], "scan's_B3LYP-D4_energies_above_a_minimum_with_the_bond_whole_kJ_per_mol": [1.0, 2.2, 14.7, 31.8, 45.3, 54.6, 57.9, 59.4, 59.9, 59.5], "free_energy_at_25_C_kJ_per_mol": {"ωB97M-V": 23.6, "PBE0-D3(BJ)": 25.1, "r²SCAN-D4": 9.8, "LC-ωPBE-D3(BJ)": 25.2, "ωB97M-V in C-PCM": 24.4}, "energy_without_thermal_terms_by_ωB97M-V_kJ_per_mol": -66.2, "centre": "Si6", "centre's_charge": 2.0, "centre's_neighbours": [{"atoms": "Si6–O5", "group": "O(Si), which leaves", "length_ang": 1.7, "bond_order": 0.61, "charge": -1.03, "hydrogen_bonds_accepted": 0}, {"atoms": "Si6–F7", "group": "F", "length_ang": 1.685, "bond_order": 0.54, "charge": -0.63, "hydrogen_bonds_accepted": 0, "angle_from_the_leaving_atom": 165}, {"atoms": "Si6–F8", "group": "F", "length_ang": 1.672, "bond_order": 0.56, "charge": -0.62, "hydrogen_bonds_accepted": 0, "angle_from_the_leaving_atom": 90}, {"atoms": "Si6–F9", "group": "F", "length_ang": 1.637, "bond_order": 0.57, "charge": -0.62, "hydrogen_bonds_accepted": 0, "angle_from_the_leaving_atom": 99}, {"atoms": "Si6–F10", "group": "F", "length_ang": 2.94, "bond_order": 0.06, "charge": -0.73, "hydrogen_bonds_accepted": 2, "angle_from_the_leaving_atom": 84}, {"atoms": "Si6–O13", "group": "OH", "length_ang": 1.72, "bond_order": 0.6, "charge": -0.82, "hydrogen_bonds_accepted": 1, "angle_from_the_leaving_atom": 88}]}], "net_reaction": {"about": "That bond's reaction with the neutral reagent, between separate molecules in the continuum with no explicit water, each at 1 mol/L but for water, which is pure. Against eight measured equilibria, ωB97M-V's net reactions are 28 kJ/mol (109%) too favourable for the four in which HF replaces a borate's OH, and 6 (47%) off on average for the rest. Against the NBS tables (Wagman et al., J. Phys. Chem. Ref. Data 11, Suppl. 2, 1982), ωB97M-V in SMD hydrates a lone HF 14 kJ/mol (43%) too weakly, and a water 4 kJ/mol (16%) too strongly, which by itself makes the side with HF too high.", "smiles": "F + N[Si](N)(N)O[Si](F)(F)F >> F[Si](F)(F)F + N[Si](N)(N)O", "free_energy_at_25_C_kJ_per_mol": {"ωB97M-V": -1.8, "PBE0-D3(BJ)": -0.1, "r²SCAN-D4": -5.2, "LC-ωPBE-D3(BJ)": 2.9, "CCSD(T)": -3.9, "ωB97M-V in C-PCM": 0.9}, "energy_without_thermal_terms_by_ωB97M-V_kJ_per_mol": 5.8}, "other_saddles_or_held_points": {"about": "These are the structures' own B3LYP-D4 energies, with no thermal terms, above the reactants' complex. None is on the paths above.", "list": [{"between": ["the products' complex", "intermediate 2"], "is_a_saddle": true, "energy_kJ_per_mol": -31.9, "changing_bonds_ang": ["O–Si 2.44", "O–H 1.05", "F–H 1.39"]}]}, "starts_in_the_search": 9213, "series": ["SiF₃ bound to another Si through O, in which what changes is the group that leaves", "SiF₃–OSi(NH₂)₃ with each etchant"], "structures_ang": {"the separate cluster": ["N -1.439 -0.045 1.647", "Si -0.482 -0.443 0.292", "N -1.521 -1.065 -0.890", "N 0.865 -1.498 0.346", "O 0.237 1.044 -0.050", "Si 1.352 1.809 -0.855", "F 0.982 3.342 -1.035", "F 1.585 1.226 -2.314", "F 2.766 1.776 -0.133", "H -2.011 -0.763 2.087", "H -1.089 0.612 2.341", "H -1.176 -1.535 -1.723", "H -2.473 -0.728 -1.004", "H 0.706 -2.501 0.424", "H 1.698 -1.232 0.868"], "the reactants' complex": ["N 1.874 -0.046 1.545", "Si 0.298 -0.717 1.364", "N 0.169 -1.897 0.137", "N -0.332 -1.376 2.797", "O -0.572 0.597 0.812", "Si -1.531 1.834 0.916", "F -2.648 1.875 -0.207", "F -2.341 1.812 2.291", "F -0.784 3.234 0.920", "F -0.190 2.202 -1.735", "F -1.060 0.408 -2.869", "O 2.278 1.176 -1.036", "O -2.338 -1.410 -1.278", "O 1.312 -0.963 -2.614", "H 1.968 0.771 2.152", "H 2.634 -0.696 1.750", "H 0.598 -1.703 -0.774", "H 0.333 -2.867 0.401", "H -0.093 -0.971 3.700", "H -1.257 -1.800 2.820", "H -0.621 1.358 -2.275", "H 2.184 0.778 -0.136", "H 1.423 1.626 -1.204", "H -1.578 -1.670 -0.711", "H -1.946 -0.733 -1.872", "H 1.780 -0.268 -2.098", "H 0.440 -0.553 -2.797"], "held point 1": ["N 1.324 0.807 -0.271", "Si 0.662 -0.598 -1.180", "N 1.888 -1.745 -1.218", "N 0.077 -0.240 -2.714", "O -0.646 -0.938 -0.238", "Si -1.941 -1.055 0.641", "F -2.268 -2.560 1.017", "F -1.890 -0.236 1.993", "F -3.219 -0.523 -0.142", "F 1.734 0.232 2.248", "F -0.745 2.394 0.055", "O 0.075 2.313 2.610", "O -2.187 1.806 -2.023", "O 0.666 -2.125 2.489", "H 0.557 1.542 -0.181", "H 1.586 0.557 0.736", "H 1.822 -2.578 -1.799", "H 2.531 -1.874 -0.440", "H -0.749 0.357 -2.797", "H 0.710 -0.139 -3.505", "H 2.140 1.237 -0.720", "H -0.291 2.386 1.696", "H 0.689 1.542 2.554", "H -2.904 1.241 -1.702", "H -1.662 2.040 -1.205", "H 1.085 -1.225 2.388", "H 0.955 -2.619 1.708"], "intermediate 1": ["N -0.230 -1.701 0.518", "Si 1.169 -0.728 1.180", "N 2.660 -1.190 0.544", "N 1.105 -1.077 2.831", "O 0.790 0.771 0.700", "Si 1.049 1.965 -0.419", "F 0.695 3.174 0.726", "F 1.461 0.815 -1.633", "F 2.571 2.564 -0.550", "F -2.518 -0.758 1.621", "F -3.698 0.433 0.069", "O -0.346 -1.178 -2.290", "O -2.265 0.789 -2.187", "O -0.182 2.506 -1.416", "H -0.136 -2.705 0.708", "H -0.316 -1.589 -0.521", "H 2.985 -0.847 -0.357", "H 3.133 -2.042 0.832", "H 1.860 -0.787 3.450", "H 0.219 -1.127 3.330", "H -1.144 -1.389 0.933", "H -3.124 -0.148 0.834", "H 0.403 -0.552 -2.235", "H -2.800 0.671 -1.368", "H -1.128 -0.573 -2.308", "H -0.651 3.273 -1.055", "H -1.563 1.429 -1.938"], "saddle 1": ["N -1.168 -0.644 -0.850", "Si -1.051 1.189 -0.715", "N -2.546 1.909 -0.406", "N -0.530 1.619 -2.270", "O -0.113 1.352 0.577", "Si 1.431 1.043 1.231", "F 2.980 0.439 1.575", "F 1.455 2.246 2.351", "F 2.138 1.834 -0.060", "F 1.550 -0.860 -0.742", "F 2.102 -0.072 -2.864", "O 1.370 -3.174 0.570", "O 0.780 -0.289 2.075", "O -1.655 -1.388 1.858", "H -1.524 -1.056 0.039", "H -1.743 -0.982 -1.628", "H -3.270 1.979 -1.116", "H -2.918 1.995 0.536", "H 0.283 1.160 -2.683", "H -0.577 2.595 -2.555", "H -1.579 -2.328 2.078", "H 0.727 -2.982 1.268", "H -0.199 -1.006 -0.960", "H 1.465 -2.316 0.091", "H 1.451 -0.830 2.513", "H 1.888 -0.423 -1.922", "H -0.747 -1.010 2.007"], "intermediate 2": ["N -0.204 0.587 2.516", "Si 0.376 -0.225 1.161", "N -0.651 -1.710 0.739", "N 1.858 -0.961 1.540", "O 0.282 0.634 -0.198", "Si -1.082 1.220 -1.192", "F -1.075 -0.248 -2.062", "F -2.205 0.565 -0.072", "F 0.035 1.920 -2.268", "F -2.381 1.768 -2.157", "F -1.892 2.983 1.956", "O 0.984 -2.926 -1.292", "O 2.166 -0.492 -1.890", "O -1.139 2.773 -0.267", "H -0.863 1.364 2.456", "H -0.084 0.231 3.460", "H -0.820 -2.340 1.530", "H -1.562 -1.399 0.378", "H 2.278 -1.653 0.923", "H 2.572 -0.434 2.037", "H -0.185 -2.263 -0.015", "H 2.036 -0.211 -2.808", "H 0.486 -3.253 -2.056", "H 1.438 -2.109 -1.614", "H 1.504 0.024 -1.369", "H -0.325 3.286 -0.363", "H -1.548 2.871 0.926"], "saddle 2": ["N 1.009 1.080 -1.501", "Si -0.590 0.156 -1.546", "N -0.115 -1.218 -2.424", "N -1.795 0.968 -2.415", "O -0.961 -0.010 0.002", "Si -1.149 1.062 1.364", "F -2.850 1.060 1.210", "F -1.055 2.452 0.355", "F 0.605 1.180 1.532", "F -1.282 2.063 2.747", "F 2.720 -0.906 -1.181", "O 2.181 -0.935 1.230", "O -1.180 -0.378 2.420", "O 0.262 -2.289 1.820", "H 1.197 1.624 -2.349", "H 1.799 0.377 -1.386", "H -0.803 -1.889 -2.756", "H 0.774 -1.662 -2.196", "H -2.352 1.697 -1.977", "H -1.755 1.071 -3.426", "H 1.036 1.725 -0.702", "H 1.713 -0.073 1.349", "H 2.425 -0.970 0.228", "H -0.397 -1.481 2.114", "H -1.107 -0.148 3.357", "H 1.221 -1.734 1.520", "H 0.448 -2.821 2.611"], "intermediate 3": ["N 1.799 0.519 0.073", "Si 1.038 -1.122 -0.260", "N 1.870 -2.098 0.856", "N 1.361 -1.640 -1.833", "O -0.511 -0.802 -0.036", "Si -2.107 -0.816 -0.675", "F -1.638 -1.736 -2.023", "F -2.625 0.202 0.616", "F -3.653 -0.631 -1.367", "F -2.584 -2.191 0.177", "F 0.046 2.322 -0.916", "O -1.035 2.242 1.514", "O -1.661 0.745 -1.673", "O 1.058 1.054 2.797", "H 1.247 1.277 -0.400", "H 1.754 0.741 1.090", "H 1.812 -3.111 0.779", "H 1.975 -1.813 1.828", "H 2.273 -1.934 -2.167", "H 0.644 -1.615 -2.552", "H -2.436 1.249 -1.966", "H -1.655 1.510 1.315", "H 2.779 0.587 -0.221", "H 0.268 1.523 2.419", "H -0.939 1.421 -1.339", "H -0.600 2.395 0.638", "H 1.520 1.721 3.325"], "saddle 3": ["N 1.791 0.440 0.207", "Si 0.975 -1.117 -0.287", "N 1.530 -2.468 0.558", "N 1.423 -1.238 -1.916", "O -0.542 -0.786 0.170", "Si -2.132 -1.146 -0.189", "F -1.653 -2.290 -1.332", "F -2.615 0.184 0.754", "F -3.453 -0.847 -1.138", "F -2.648 -2.250 0.903", "F 0.407 2.356 -0.952", "O -0.997 2.390 1.263", "O -1.419 0.870 -2.111", "O 0.874 1.180 2.843", "H 1.339 1.258 -0.307", "H 1.647 0.645 1.217", "H 2.449 -2.873 0.398", "H 1.142 -2.735 1.459", "H 1.394 -0.420 -2.522", "H 1.188 -2.079 -2.439", "H -0.742 1.463 -1.688", "H -1.603 1.639 1.110", "H 2.799 0.453 0.022", "H 0.172 1.684 2.354", "H -2.233 1.392 -2.123", "H -0.472 2.446 0.418", "H 1.378 1.851 3.327"], "intermediate 4": ["N 0.658 -2.885 -0.410", "Si -0.297 -1.507 -0.604", "N 0.789 -0.358 -1.507", "N -1.707 -1.886 -1.443", "O -0.718 -0.606 0.675", "Si -0.521 0.008 2.179", "F -0.930 -0.876 3.487", "F 0.067 1.525 2.404", "F 1.076 -0.575 2.307", "F -2.086 0.670 2.151", "F -0.376 1.982 -1.664", "O 1.297 2.850 0.134", "O 2.831 0.540 0.352", "O -2.704 1.774 -0.445", "H 1.647 -2.824 -0.175", "H 0.305 0.584 -1.652", "H 1.651 -0.141 -0.962", "H 1.083 -0.712 -2.423", "H -2.527 -1.286 -1.412", "H -1.712 -2.512 -2.243", "H 0.252 -3.760 -0.087", "H 0.834 2.690 0.973", "H 0.645 2.560 -0.565", "H 2.402 0.121 1.121", "H 2.381 1.417 0.280", "H -2.520 1.367 0.419", "H -1.819 1.841 -0.890"], "saddle 4": ["N 1.170 -3.090 -0.066", "Si 0.256 -1.702 -0.379", "N 1.510 -0.522 -1.032", "N -0.943 -2.042 -1.512", "O -0.428 -0.858 0.817", "Si -0.027 0.195 2.058", "F -0.198 -0.666 3.436", "F 0.432 1.688 2.614", "F 1.612 -0.145 1.835", "F -1.611 0.785 2.024", "F 0.388 1.704 -0.242", "O 2.117 3.341 0.815", "O -1.585 1.576 -1.909", "O -3.368 0.376 -0.145", "H 2.077 -3.041 0.393", "H 1.156 0.460 -0.835", "H 2.421 -0.606 -0.565", "H 1.679 -0.624 -2.039", "H -1.770 -1.459 -1.604", "H -0.784 -2.634 -2.322", "H 0.709 -3.979 0.121", "H 2.004 3.137 1.755", "H 1.457 2.737 0.380", "H -0.824 1.682 -1.271", "H -1.840 2.477 -2.155", "H -2.807 0.403 0.652", "H -2.801 0.805 -0.827"], "intermediate 5": ["N 2.266 -0.932 -0.342", "Si 0.612 -1.111 -0.664", "N 0.002 -1.792 0.941", "N 0.383 -2.197 -1.935", "O -0.280 0.214 -0.849", "Si -2.020 0.513 -1.056", "F -2.385 -0.979 -0.264", "F -2.064 1.302 0.485", "F -1.666 1.995 -1.807", "F -2.011 -0.296 -2.560", "F -3.691 0.813 -1.223", "O 1.055 -0.030 2.882", "O 1.285 2.451 -0.738", "O 0.087 2.268 1.802", "H 2.916 -0.754 -1.105", "H 2.589 -0.498 0.521", "H -1.027 -1.759 0.926", "H 0.291 -2.760 1.121", "H -0.467 -2.158 -2.492", "H 0.881 -3.078 -2.021", "H 0.331 -1.210 1.749", "H 0.721 -0.092 3.790", "H 0.721 0.841 2.539", "H 0.687 1.677 -0.886", "H 0.868 3.182 -1.217", "H 0.650 2.466 1.021", "H -0.735 1.925 1.385"], "saddle 5": ["N -0.144 -0.199 -2.431", "Si 0.198 0.883 -1.147", "N 1.388 1.984 -1.711", "N -1.379 1.492 -0.709", "O 0.825 0.166 0.187", "Si 1.319 0.756 1.782", "F 1.780 1.285 3.341", "F 0.381 2.175 1.578", "F 2.224 -0.676 2.005", "F -0.059 -0.028 2.502", "F 2.680 1.548 1.114", "O -1.579 -2.722 0.059", "O -2.272 -0.471 1.028", "O 0.814 -2.382 0.057", "H -0.914 -0.859 -2.348", "H 0.624 -0.610 -2.955", "H 2.010 2.392 -1.016", "H 1.172 2.648 -2.451", "H -1.357 2.219 0.006", "H -1.968 1.807 -1.481", "H 0.879 -1.354 0.112", "H -0.402 -2.606 0.051", "H -1.524 -0.338 1.656", "H -2.078 0.219 0.324", "H -1.890 -2.805 -0.858", "H -1.930 -1.813 0.420", "H 1.201 -2.710 0.885"], "intermediate 6": ["N -0.150 -0.240 -2.428", "Si 0.179 0.874 -1.192", "N 1.428 1.924 -1.675", "N -1.367 1.482 -0.714", "O 0.824 0.130 0.193", "Si 1.358 0.832 1.868", "F 1.810 1.439 3.369", "F 0.342 2.147 1.547", "F 2.312 -0.548 2.040", "F 0.036 -0.011 2.559", "F 2.628 1.633 1.082", "O -1.798 -2.834 -0.069", "O -2.296 -0.451 1.126", "O 0.868 -2.432 0.020", "H -0.956 -0.859 -2.384", "H 0.602 -0.643 -2.981", "H 2.078 2.254 -0.964", "H 1.273 2.620 -2.401", "H -1.347 2.218 -0.008", "H -1.997 1.753 -1.469", "H 0.872 -0.894 0.152", "H -0.098 -2.671 -0.023", "H -1.528 -0.361 1.727", "H -2.090 0.212 0.415", "H -2.126 -2.783 -0.979", "H -2.048 -1.965 0.347", "H 1.195 -2.825 0.844"], "saddle 6": ["N -1.707 0.110 2.431", "Si -1.297 -0.012 0.773", "N -2.571 -0.742 -0.145", "N -0.918 1.602 0.293", "O 0.005 -0.968 0.425", "Si 1.836 -0.502 -1.935", "F 0.751 -1.572 -2.643", "F 2.787 -0.364 -3.242", "F 2.413 -1.743 -1.033", "F 0.685 0.666 -2.045", "F 2.736 0.549 -0.979", "O 1.945 -0.500 2.321", "O -2.003 -0.930 -2.928", "O 1.747 2.025 1.215", "H -2.179 -0.663 2.895", "H -1.084 0.589 3.079", "H -3.475 -0.268 -0.103", "H -2.728 -1.738 0.023", "H -0.631 1.726 -0.678", "H -1.576 2.335 0.555", "H 0.785 1.962 0.975", "H 2.824 -0.851 2.108", "H 0.744 -0.915 1.078", "H -1.048 -1.119 -2.935", "H 1.976 0.450 2.048", "H -2.209 -0.829 -1.964", "H 2.194 1.702 0.411"], "the products' complex": ["N 0.115 -0.928 1.399", "Si 1.666 0.018 1.106", "N 3.026 -0.959 0.929", "N 1.787 0.911 2.538", "O 1.384 0.733 -0.324", "Si -2.070 -0.114 -1.817", "F -2.955 1.110 -2.605", "F -3.119 -0.009 -0.438", "F -1.163 -1.337 -1.016", "F -1.049 -0.287 -3.201", "F -3.102 -1.303 -2.462", "O 1.665 -0.576 -2.837", "O -0.995 1.091 -1.110", "O -2.151 0.662 1.989", "H -0.661 -0.322 1.763", "H -0.269 -1.319 0.517", "H 3.496 -1.399 1.715", "H 3.300 -1.356 0.034", "H 0.972 1.341 2.971", "H 2.638 1.420 2.764", "H 0.238 -1.697 2.067", "H 0.705 -0.512 -3.022", "H 0.420 0.907 -0.641", "H -1.930 1.605 1.996", "H -1.167 1.979 -1.448", "H 1.742 -0.154 -1.957", "H -2.523 0.496 1.092"], "saddle 7": ["N 2.048 -1.469 -1.204", "Si 1.436 -0.011 -0.619", "N 2.295 1.296 -1.225", "N 1.570 -0.227 1.200", "O -0.183 0.249 -0.753", "Si -1.177 1.775 -0.143", "F -2.324 1.325 -1.309", "F -1.931 0.741 0.990", "F -0.353 2.713 -1.306", "F -2.137 3.093 0.325", "F -1.359 -1.775 -0.984", "O -3.674 -1.305 0.402", "O 0.057 2.097 1.046", "O -0.194 -2.515 1.385", "H 1.844 -2.360 -0.756", "H 2.250 -1.588 -2.195", "H 3.306 1.300 -1.324", "H 1.867 2.214 -1.312", "H 1.119 0.618 1.603", "H 2.522 -0.317 1.570", "H -0.814 -0.741 -0.898", "H -3.254 -0.484 0.727", "H -2.969 -1.651 -0.182", "H 0.589 2.871 0.821", "H -0.853 -2.430 2.090", "H -0.697 -2.361 0.555", "H 1.015 -1.059 1.494"], "intermediate 7": ["N 2.356 -1.179 -0.882", "Si 1.561 0.118 -0.159", "N 2.348 1.568 -0.441", "N 1.520 -0.401 1.605", "O -0.057 0.293 -0.460", "Si -1.271 1.742 0.201", "F -0.154 1.851 1.497", "F -0.290 2.821 -0.674", "F -2.095 0.537 1.036", "F -2.204 2.982 0.857", "F -1.040 -1.869 -0.831", "O -0.027 -2.768 1.418", "O -2.280 1.475 -1.172", "O -3.411 -0.955 -1.705", "H 2.683 -1.120 -1.843", "H 2.195 -2.143 -0.599", "H 1.842 2.450 -0.428", "H 3.359 1.665 -0.406", "H 2.446 -0.525 2.032", "H 0.993 -1.305 1.703", "H -0.552 -0.645 -0.654", "H -0.500 -2.519 0.581", "H -0.721 -2.853 2.088", "H -1.985 1.965 -1.951", "H -2.622 -1.465 -1.415", "H -3.104 -0.029 -1.545", "H 1.007 0.308 2.147"], "saddle 8": ["N 2.140 -1.389 -1.461", "Si 1.382 0.015 -0.906", "N 2.020 1.385 -1.636", "N 1.720 -0.080 0.906", "O -0.248 0.133 -0.918", "Si -1.395 2.107 0.044", "F -0.606 2.777 -1.272", "F 0.066 2.251 0.900", "F -2.627 1.633 -0.975", "F -2.074 3.506 0.591", "F -1.331 -2.071 -0.488", "O -3.541 -1.206 0.687", "O -1.960 0.991 1.193", "O 0.164 -2.325 1.618", "H 2.088 -2.266 -0.947", "H 2.268 -1.549 -2.458", "H 1.489 2.252 -1.657", "H 3.015 1.511 -1.798", "H 1.319 0.749 1.367", "H 2.716 -0.129 1.149", "H -0.753 -0.745 -0.756", "H -2.801 -1.656 0.213", "H -3.110 -0.355 0.930", "H -1.376 0.880 1.955", "H -0.437 -2.322 0.819", "H 0.628 -3.175 1.588", "H 1.242 -0.923 1.311"], "held point 2": ["N 2.546 -0.170 0.622", "Si 0.940 -0.590 1.042", "N 0.553 -2.029 0.209", "N 0.326 -0.792 2.630", "O 0.102 0.741 0.510", "Si -0.625 2.112 0.309", "F -0.710 2.927 1.674", "F -2.120 1.982 -0.197", "F 0.127 3.068 -0.709", "F -0.673 0.598 -2.597", "F -1.620 2.452 -3.625", "O 2.001 0.348 -2.298", "O -1.917 -1.245 -1.097", "O -2.569 -0.846 1.717", "H 2.898 0.751 0.883", "H 3.280 -0.867 0.742", "H 1.163 -2.369 -0.532", "H 0.133 -2.805 0.718", "H 0.612 -1.614 3.163", "H 0.288 0.020 3.247", "H -1.197 1.628 -3.160", "H 2.204 0.186 -1.353", "H 1.022 0.447 -2.351", "H -1.088 -1.621 -0.722", "H -1.573 -0.515 -1.665", "H -2.441 -0.910 0.747", "H -1.663 -0.886 2.090"], "intermediate 8": ["N 1.406 0.205 -0.658", "Si 0.391 -1.151 -1.335", "N 1.067 -2.676 -1.101", "N 0.303 -0.777 -2.977", "O -0.951 -1.016 -0.441", "Si -1.887 -1.301 0.870", "F -2.773 -2.528 0.146", "F -1.317 -2.370 1.969", "F -3.255 -0.419 1.017", "F 1.356 -0.120 2.007", "F -1.373 2.330 1.255", "O 1.111 2.561 2.355", "O -0.266 2.434 -1.095", "O -1.097 -0.017 1.871", "H 1.509 0.102 0.387", "H 2.344 0.259 -1.069", "H 0.924 -3.210 -0.247", "H 1.868 -3.004 -1.634", "H 0.185 0.180 -3.302", "H -0.073 -1.447 -3.645", "H 0.927 1.124 -0.824", "H 0.203 2.609 1.981", "H 1.319 1.601 2.285", "H 0.134 3.310 -1.191", "H -0.720 2.448 -0.206", "H -1.268 0.978 1.600", "H -0.070 -0.106 1.984"], "held point 3": ["N 0.253 -1.475 -0.742", "Si -0.832 -0.062 -0.998", "N -0.495 0.481 -2.565", "N -2.451 -0.338 -0.651", "O -0.261 0.956 0.157", "Si 0.050 2.015 1.275", "F 1.537 2.553 1.217", "F -0.878 3.295 1.119", "F -0.214 1.474 2.740", "F 2.725 -0.584 -0.647", "F -0.065 -2.033 1.799", "O 2.309 1.591 -2.051", "O -2.349 -0.940 2.365", "O 2.153 -0.524 1.966", "H 0.091 -2.252 -1.391", "H 1.281 -1.187 -0.796", "H -1.115 1.151 -3.019", "H -0.091 -0.157 -3.250", "H -3.080 -0.751 -1.336", "H -2.734 -0.520 0.316", "H 0.111 -1.831 0.256", "H 2.528 0.787 -1.507", "H 1.383 1.432 -2.314", "H -2.159 -0.143 2.879", "H -1.455 -1.349 2.184", "H 1.336 -1.077 1.978", "H 2.422 -0.512 1.015"], "held point 4": ["N 0.018 0.872 1.664", "Si -0.257 2.106 0.342", "N -1.796 2.794 0.428", "N 0.916 3.288 0.649", "O -0.099 1.195 -0.975", "Si -0.761 -0.130 -1.808", "F -1.487 -1.592 -2.226", "F -2.302 0.440 -1.497", "F -0.519 0.398 -3.338", "F -1.379 -1.138 0.883", "F 2.181 -0.580 0.348", "O 0.674 -3.755 -1.202", "O 0.663 -1.019 -1.432", "O 0.510 -2.806 1.359", "H 0.979 0.500 1.633", "H -0.162 1.213 2.614", "H -2.592 2.333 -0.006", "H -2.067 3.459 1.147", "H 1.875 3.033 0.877", "H 0.879 4.185 0.170", "H 1.513 -0.738 -0.451", "H 1.555 -4.131 -1.349", "H -0.616 0.025 1.455", "H 1.281 -2.217 1.298", "H 0.618 -2.001 -1.529", "H 0.639 -3.549 -0.231", "H -0.262 -2.185 1.177"]}, "run_times": ["search by a learned potential (OrbMol-v2) plus a model of solvation (27 atoms): 805 s on 32 vCPUs (Intel Xeon).", "convergence of saddles, with the descents to their ends, by B3LYP-D4 in C-PCM water, in PySCF, 14 runs (27 atoms): 311 to 1,036 s each on 16 vCPUs (AMD EPYC, Intel Xeon).", "relaxation of the lowest candidates by B3LYP-D4 in C-PCM water, in PySCF, 11 runs (27 atoms): 77 to 622 s each on 16 vCPUs (AMD EPYC, Intel Xeon).", "vibrations by B3LYP-D4 in C-PCM water, in PySCF, 22 runs (27 atoms): 442 to 886 s each on 32 vCPUs (AMD EPYC, Intel Xeon).", "def2-TZVPD single points in PySCF, in four functionals in SMD water, and in ωB97M-V also in C-PCM and a vacuum, 26 runs (27 atoms): 499 to 1,229 s each on 8 vCPUs (AMD EPYC, Intel Xeon).", "search by a learned potential (OrbMol-v2) plus a model of solvation, 5 runs (12 to 27 atoms): 99 to 1,099 s each on 16 vCPUs (AMD EPYC).", "relaxed scan of a bond by B3LYP-D4 in C-PCM water, in PySCF (27 atoms): 807 s on 16 vCPUs (AMD EPYC).", "relaxation of the lowest candidates by B3LYP-D4 in C-PCM water, in PySCF (15 atoms): 373 s on 8 vCPUs (Intel Xeon).", "vibrations by B3LYP-D4 in C-PCM water, in PySCF (15 atoms): 196 s on 16 vCPUs (AMD EPYC).", "relaxation of the lowest candidates by B3LYP-D4 in C-PCM water, in PySCF, 7 runs (2 to 12 atoms): 12 to 146 s each on 4 vCPUs (AMD EPYC, Intel Xeon).", "vibrations by B3LYP-D4 in C-PCM water, in PySCF, 6 runs (2 to 12 atoms): 7 to 191 s each on 4 vCPUs (AMD EPYC, Intel Xeon).", "def2-TZVPD single points in PySCF, in four functionals in SMD water, and in ωB97M-V also in C-PCM and a vacuum, 6 runs (2 to 15 atoms): 11 to 232 s each on 4 vCPUs (AMD EPYC, Intel Xeon).", "search by a learned potential (OrbMol-v2) plus a model of solvation, 2 runs (2 to 5 atoms): 11 to 22 s each on 4 vCPUs (AMD EPYC, Intel Xeon)."]}